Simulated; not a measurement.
{"formula": "Cu2ZnGeTe4", "space_group": "I-4", "property": "point defect", "of": {"defect": "Cu vacancy", "site": ["Cu", "2a", 0, 0, 0]}, "method": {"name": "r²SCAN+rVV10 supercell at one k-point, searched from several starting structures in PBEsol, corrected for its size, and set against HSE06's band edges", "program": "VASP 6.6.1, with our DFT code for the band edges and the permittivity, and pydefect 0.10.1 for the correction", "known_error": "This sort of defect wasn't checked systematically, but donors' levels deeper than 0.1 eV were 0.4 eV from measured ones on average, and anion vacancies' 0.6 eV; formation energies were 0.5 eV off for Schottky and Frenkel pairs, nearly all in halides, and a like calculation of neutral oxygen vacancies was 0.8 eV off; those tests had no host whose gap r²SCAN closes."}, "notes": ["The remaining notes are on the crystal's structure and ground state.", "r²SCAN+rVV10 puts Cu's and Ag's filled d levels too high, so such a compound's gap is typically 0.6 to 1.1 eV too narrow, and can close."], "caution": "Some of these results are doubtful; see the notes after them.", "values": {"host_band_gap_eV": 0.55, "stable_charges": [0, -1], "transition_levels": [{"charges": "0/-1", "above_valence_band_eV": 0.02, "below_conduction_band_eV": 0.53, "kind": "shallow acceptor"}], "formation_energy_with_fermi_level_at_valence_band_top_eV": {"0": 0.28, "-1": 0.3}, "formation_energy_with_fermi_level_in_mid_gap_eV": 0.02, "growth_for_these_energies": {"favours_the_defect": "most", "chemical_potentials_from_elements_at_0_K_eV": {"Cu": -0.27}, "in_equilibrium_with": ["the phases into which the crystal would decompose, in its place", "elemental Te", "solid GeTe from Alexandria", "solid ZnTe from the Materials Project"]}, "opposite_growth": {"chemical_potentials_from_elements_at_0_K_eV": {"Cu": -0.13}, "in_equilibrium_with": ["the phases into which the crystal would decompose, in its place", "elemental Ge", "solid ZnTe from the Materials Project", "solid Cu₃GeTe₄ (structure by analogy)"], "adds_to_formation_energy_eV": 0.14}}, "structure": {"cell": {"a": 5.991, "c": 11.923}, "sites": [["Cu", "2a", 0, 0, 0], ["Cu", "2c", 0, 0.5, 0.25], ["Zn", "2b", 0, 0, 0.5], ["Ge", "2d", 0, 0.5, 0.75], ["Te", "8g", 0.239, 0.2491, 0.1236]], "relaxed_in": "r²SCAN+rVV10", "starting_structure": "a calculated one from the Materials Project"}, "ground_state": {"method": "r²SCAN+rVV10", "program": "our DFT code", "energy_above_hull_meV_per_atom": 11, "magnetic_order": "none"}, "notes_on_the_results": {"notes": ["Charges from +1 to −1 were calculated, in a supercell of 48 atoms whose images lie 11.2 Å apart. There, at one mean-value k-point, away from Γ, VASP relaxed seven defect structures with PBEsol, and then, with r²SCAN+rVV10, the best at each charge that the defect held. A relaxation stops, often at its first step in the second functional, once it is predicted to gain under 4 meV more in the first or 8 meV in the second, and that gain is counted. One that runs out of steps may have up to 50 meV left. The size correction (after Kumagai and Oba) uses a static permittivity of 14.5 to 14.8 by axis, from our DFT code's perturbation theory with r²SCAN. That functional gives this crystal a direct gap of only 0.22 eV, so the permittivity is a rough one, from a coarse k-mesh that avoids the points of high symmetry. Of two sites it is on the one that is lowest at a charge of −1, by 0.06 eV in PBEsol. Its other charges were started only there, and on another site its levels may differ.", "Aligned by the mean electrostatic potential, HSE06's valence-band top lies 0.38 eV below r²SCAN+rVV10's, and its conduction-band bottom 0.12 eV above r²SCAN+rVV10's, whose gap is 0.05 eV with the supercell's settings. Since its bands meet or nearly do, r²SCAN+rVV10's edges needn't be the same states as HSE06's, so whatever rests on them is rough. Spin–orbit coupling is left out, and may narrow that gap by up to a few tenths of an eV. Unless it is said below, a deep level stays put while those edges move, so its depth changes by that edge's shift.", "The level (0/−1) is shallow: no deeper state of its hole was found by a search that began in PBEsol, and a hydrogen-like model with a calculated band mass of 0.33 free-electron masses binds it by roughly 0.021 eV.", "At a charge of −1, its 4 nearest Te (at first 2.54 Å away) move about 0.15 Å inwards.", "These energies put the crystal 11 meV per atom above its competing phases of other formulas, which is within the functional's error, so it is taken as level with them, which narrows the chemical potentials' range or fixes them.", "With the Fermi level less than 0.25 eV below the conduction-band bottom its energy is below zero, so it would form until it had pushed the Fermi level back.", "With so narrow a gap in r²SCAN the bands are far from parabolic, so the band mass is rough, and so is a shallow level's depth."]}, "run_times": {"this_property": ["Our DFT code, r²SCAN single point, 2 runs (8 atoms): 10 s (4×4×4 k-mesh) and 24 s (432 k-points) on 4 vCPUs (AMD EPYC).", "Our DFT code, r²SCAN single point with band energies (8 atoms, 200 k-points, bands at 162 k-points): 18 s on 16 vCPUs (AMD EPYC).", "Our DFT code, r²SCAN single point with band energies, 3 runs (8 atoms): from 11 s (5×5×5 k-mesh, bands at 4 k-points) to 15 s (200 k-points, bands at 3 k-points) on 4 vCPUs (AMD EPYC), summing to 41 s.", "Our DFT code, HSE06 single point with band energies, 2 runs (8 atoms, 75 k-points, bands at 3 k-points): 68 to 72 s each on 16 vCPUs (AMD EPYC).", "Our DFT code, HSE06 single point (8 atoms, 75 k-points): 43 s on 16 vCPUs (AMD EPYC).", "Our DFT code, r²SCAN DFPT permittivity and Born charges with their ground state (8 atoms, 4×4×4 k-mesh): 3.2 min on 16 vCPUs (AMD EPYC).", "Our DFT code, r²SCAN DFPT Γ-point phonons with their ground state (8 atoms, 4×4×4 k-mesh): 11 min on 16 vCPUs (AMD EPYC).", "pydefect, finite-size charge corrections, 6 runs: 2 s each on 4 vCPUs (AMD EPYC), summing to 12 s.", "Its runs, timed or not, include those on the perfect crystal, and any on an element, but not those behind its hull of competing phases."]}}